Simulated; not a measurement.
{"formula": "TiFe4Al3", "space_group": "P4/mmm", "property": "electric field gradients and quadrupole couplings", "method": {"name": "r²SCAN", "program": "dft", "known_error": "In our tests on 74 crystals, none a known magnet or with a U, 83 quadrupole couplings lay typically 10% from the measured ones, but small ones can be far off, and in four salts with nearly degenerate d orbitals Fe's Mössbauer splittings were mostly 1.6 to 3 times too large."}, "notes": ["The gradients are for atoms at rest. Vzz is the tensor's principal value of largest size. A coupling is the size of eQVzz/h, for the isotope's tabulated quadrupole moment Q (Stone, IAEA, INDC(NDS)-0833, 2021). A site's number counts its element's sites in the structure's order.", "The gradients are those of the magnetic state, whose order, uneven filling of the orbitals or slight distortion can give a site a gradient or an asymmetry that the structure's symmetry forbids. Where it makes a site's atoms differ, the largest is given. An NQR line leaves out the hyperfine field of that order, which would split it.", "The remaining notes are on the crystal's structure and ground state.", "r²SCAN puts the magnetic metals Cr, Fe and Co too low in energy beside many of their compounds, so one that has been made can seem unstable, most of all where that element is among its competing phases.", "r²SCAN can give a metal moments that are too large, or that the real one lacks, and can choose the wrong order."], "caution": "Some of these results are doubtful; see the notes after them.", "structure": {"cell": {"a": 2.972, "c": 11.157}, "sites": [["Ti", "1a", 0, 0, 0], ["Fe", "2h", 0.5, 0.5, 0.13], ["Fe", "2h", 0.5, 0.5, 0.3832], ["Al", "1b", 0, 0, 0.5], ["Al", "2g", 0, 0, 0.2498]], "relaxed_in": "r²SCAN", "starting_structure": "a calculated one from the Alexandria database"}, "values": {"sites": {"Ti": {"Vzz_1e21_V_per_m2": -0.32, "asymmetry": 0.18, "isotope": "49Ti", "quadrupole_coupling_size_MHz": 1.92, "highest_NQR_line_MHz": 0.409}, "Fe1": {"Vzz_1e21_V_per_m2": -1.66, "asymmetry": 0.4}, "Fe2": {"Vzz_1e21_V_per_m2": 1.87, "asymmetry": 0.3}, "Al1": {"Vzz_1e21_V_per_m2": 1.01, "asymmetry": 0.08, "Vzz_axis": "along c", "isotope": "27Al", "quadrupole_coupling_size_MHz": 3.59, "highest_NQR_line_MHz": 1.08}, "Al2": {"Vzz_1e21_V_per_m2": -0.51, "asymmetry": 0.55, "Vzz_axis": "along c (towards a neighbouring Ti)", "isotope": "27Al", "quadrupole_coupling_size_MHz": 1.81, "highest_NQR_line_MHz": 0.516}}}, "ground_state": {"method": "r²SCAN", "program": "dft", "energy_above_hull_meV_per_atom": 93, "magnetic_order": "antiferromagnetic"}, "notes_on_the_results": {"notes": ["By Löwdin's projections, Al1's p orbital along the axis of Vzz holds 0.79 electrons, and the two across it 0.85 each on average; Al2's p orbital along the axis of Vzz holds 0.88 electrons, and the two across it 0.83 each on average. These counts move charge from anions to cations, so they compare only between sites with like neighbours, and to about 0.03 electron. In our tests an imbalance of under 0.2 electron followed the gradient poorly.", "At Ti, Fe1 and Fe2, a coarser mesh of k-points may change the gradient by up to a quarter, or by 0.04 × 10²¹ V/m² where it is small.", "The remaining notes are on the crystal's structure and ground state.", "In its magnetic order, a distortion strains the crystal by up to 0.2%, which is averaged out in the structure that is given."]}, "run_times": {"this_property": ["r²SCAN single point with electric field gradients, 2 runs (16 atoms, spin-polarised): 55 s (432 k-points) and 2.0 min (990 k-points) on 16 vCPUs (AMD EPYC).", "r²SCAN single point (16 atoms, 576 k-points, spin-polarised): 87 s on 16 vCPUs (AMD EPYC).", "Together these used 70 vCPU-minutes."]}}